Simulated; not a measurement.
{"film": "amorphous MgSiO₃", "guest": "Sc", "method": "Plane-wave PAW DFT in our DFT code, at Γ, in fixed periodic cells with one added atom of the guest. Many starts were proposed by a learned potential, and r²SCAN found every structure here, with a cutoff of 330 eV, coarse grids and a held total spin. Energies are single points at those structures, with a free spin and the program's search for lower electronic states, in r²SCAN, r²SCAN+rVV10 and PBEsol at 570 eV, and in HSE06 and DD-PBE0 at 510 eV. (The cutoffs are smooth, and the program's warnings quote their upper ends, 10% higher.) Another method may prefer another site, spin or path than r²SCAN's. DD-PBE0 is PBE0 with 1/ε∞ of exact exchange, here 0.4. A full shell with a wide gap was tested for a magnetic state only in r²SCAN. There is no spin–orbit coupling, and no thermal or zero-point term. A cell's highest filled and lowest empty Kohn–Sham levels are given where they lie at the guest, shifted for its images, which can put them outside the gap.", "cells": "The film is modelled by 5 periodic cells, with no surface, which were chosen from 8 for a low energy and a wide gap. They were quenched from the melt, with springs to keep hot anions from pairing: 5 by the learned potential NEP89, under 1 GPa, at a median of about 9 K/ps. The learned potential PET-MAD-S 1.6 then annealed each briefly and kept whichever of 210 or more local disturbances lowered it, and r²SCAN+rVV10 relaxed it to zero stress. This record uses 2 of them.", "check_against_measurements": "We found no measured energy of solution or charge level to check these against. Ten ions' bonds in silica, two silicate glasses and As₂Se₃ were a mean of 3.7% from those in X-ray absorption, and mostly too long, which missed our mark of 3%. The measured ions have compensating charges nearby, which these lack, and six are in a glass of another composition.", "known_errors": "Cells scatter by a median 0.14 eV, and in 10 trials another seed's first search moved the stablest energy by a mean of 0.15 eV (each about 6% of a typical one), and at worst by 0.65 eV. In cells four times as large, 9 energies at charge +1 moved by a mean of 0.02 eV (about 1%), 16 at +2 by 0.10 eV (2%), and 10 at higher charges by 0.25 eV (5%), and at worst by 0.53 eV. About a tenth of charged sites have a potential that is centred away from the guest, and can be further off. VASP's r²SCAN, at the same structures, differed from 21 energies of solution by a mean of 0.04 eV (1.5%). A search twice as hard found a site over 0.1 eV lower for 16 of 81 charges, and ended that much higher for 3. Real films have rarer and deeper sites, and other defects, than a few small cells do, and their density may differ.", "film_alone": {"atoms_in_a_cell": {"Mg": 22, "O": 66, "Si": 22}, "density_g_per_cm3": 2.81, "r²SCAN_permittivity_at_Γ_as_a_median_of_three_cells": {"static": 7.14, "optical": 2.53}, "gap_at_Γ_eV": {"r²SCAN": 4.49, "r²SCAN+rVV10": 4.39, "PBEsol": 3.8, "HSE06": 5.57, "DD-PBE0": 7.84}}, "definitions": "An energy of solution is that of moving one atom from its own crystal (hcp Sc, relaxed in each semilocal method on a dense mesh), or from the vacuum, to the lowest site found in a cell. Any electrons go to or from the middle of that method's gap. A real contact sets another Fermi level, and each eV higher adds the charge × 1 eV, so a negative energy needn't mean that the metal dissolves. A charge is the whole cell's, and needn't be the guest's oxidation state. Its images are corrected by Kumagai and Oba's scheme. Charges from 0 to +3 were tried. A learned potential relaxed over 100 starts in a cell, in its voids and its bonds, and at each charge r²SCAN relaxed the lowest few and some others. In cell 1 r²SCAN also started from low sites found there for Au, Mn and Ga. In cell 2 r²SCAN also started from low sites found there for W and Ti. The guest replaces no atom, so a slow reaction with the film could end lower. A charge has values only if r²SCAN leaves no loose electron, hole or spin in the film in at least half of the cells, though the film's own bonds may take up or give a pair of electrons. A level under 0 or over the gap lies in a band. Two of the film's atoms count as bonded up to 0.33 Å over their covalent radii's sum, unless both are Si, Ge, B or P and they share two or more N, O or C neighbours. A bond is listed as broken or made only if their distance also changes by over 0.5 Å, and a metal's contacts with metals, Si or Ge aren't listed.", "stablest_charge_at_mid-gap": {"r²SCAN": "+3", "r²SCAN+rVV10": "+3", "PBEsol": "+3", "HSE06": "+3", "DD-PBE0": "+3"}, "its_mean_energy_of_solution_eV": {"from_its_crystal": {"r²SCAN+rVV10": -3.68, "PBEsol": -3.44}, "from_the_free_atom": {"r²SCAN": -7.42, "r²SCAN+rVV10": -7.87, "PBEsol": -7.98, "HSE06": -7.88, "DD-PBE0": -8.59}}, "references'_moments_μB": {"the_free_atom": 1.0, "an_atom_of_its_crystal": {"r²SCAN": 0.7, "r²SCAN+rVV10": 0.7, "PBEsol": 0.0}}, "mean_charge_levels_over_the_valence_edge_eV": {"r²SCAN": {"+3/+1": 3.04, "+1/0": 3.82}, "r²SCAN+rVV10": {"+3/+1": 3.02, "+1/0": 3.8}, "PBEsol": {"+3/+1": 2.69, "+1/0": 3.54}, "HSE06": {"+3/+1": 3.94, "+1/0": 4.66}, "DD-PBE0": {"+3/+1": 5.42, "+1/0": 5.97}}, "methods_agree_on": {"the_stablest_charge": true, "the_sign_from_its_crystal": true, "the_sign_from_the_free_atom": true}, "by_charge": {"0": {"mean_from_its_crystal_eV": {"r²SCAN": -0.24, "r²SCAN+rVV10": -0.42, "PBEsol": -0.22}, "mean_from_the_free_atom_eV": {"r²SCAN": -4.25, "r²SCAN+rVV10": -4.62, "PBEsol": -4.75, "HSE06": -3.7, "DD-PBE0": -3.53}, "r²SCAN_lowest_sites": {"cell 1": {"from_its_crystal_eV": 0.15, "film's_bonds_changed": {"broken": {"Mg–O": 9, "Si–O": 2}, "made": {"Mg–O": 8}}, "neighbours_Å": "O 2.01, O 2.01, O 2.05, O 2.07, O 2.10, O 2.61", "guest's_Bader_charge_e": 2.08, "cell's_moment_μB": 1.0, "guest's_Hirshfeld_moment_μB": 0.05, "highest_filled_level": {"over_the_film's_valence_edge_eV": 3.73, "share_on_the_guest": 0.03}, "atoms_within_3.6_Å_of_the_guest_xyz": "O 1.95 -0.34 -0.31; O 0.17 1.69 1.08; O -0.14 -0.44 -2.00; O -2.03 -0.18 0.39; O 0.11 -0.82 1.93; O -1.19 1.83 -1.43; Si 0.51 0.81 2.51; Si -0.29 1.07 -2.59; Mg -2.51 -2.03 0.24; Si -2.88 0.85 1.24; O 1.17 1.75 -2.54; Mg 2.74 1.44 -1.19; Mg 1.65 -2.05 2.26; O -1.57 -2.88 -1.22; Mg 0.88 -1.96 -2.77; Si 3.50 -0.73 0.14"}, "cell 2": {"from_its_crystal_eV": -0.64, "film's_bonds_changed": {"broken": {"Mg–O": 6, "Si–O": 2}, "made": {"Mg–O": 1}}, "neighbours_Å": "O 1.96, O 2.04, O 2.12, O 2.16", "guest's_Bader_charge_e": 1.71, "cell's_moment_μB": 1.0, "guest's_Hirshfeld_moment_μB": 0.57, "highest_filled_level": {"over_the_film's_valence_edge_eV": 3.69, "share_on_the_guest": 0.54}, "atoms_within_3.6_Å_of_the_guest_xyz": "O -0.63 -0.80 1.68; O -0.06 -1.61 -1.26; O -0.55 1.51 -1.38; O 0.90 1.57 1.18; Mg 0.19 3.02 -0.29; Mg -1.26 0.90 2.62; O -1.45 2.53 1.35; Si 2.39 1.34 1.75; Mg -2.49 -1.39 1.66; O -2.53 0.00 -2.12; Si 1.04 -2.74 -1.54; O 3.25 0.74 0.49; Mg -1.27 -1.41 -2.78; Si -1.94 1.55 -2.28; O 2.52 -2.24 -1.00; Mg 0.27 -2.10 2.87"}}}, "+1": {"mean_from_its_crystal_eV": {"r²SCAN": -1.81, "r²SCAN+rVV10": -2.03, "PBEsol": -1.86}, "mean_from_the_free_atom_eV": {"r²SCAN": -5.82, "r²SCAN+rVV10": -6.23, "PBEsol": -6.39, "HSE06": -5.57, "DD-PBE0": -5.59}, "r²SCAN_lowest_sites": {"cell 1": {"from_its_crystal_eV": -1.48, "charge_correction_in_that_eV": 0.35, "film's_bonds_changed": {"broken": {"Mg–O": 4, "Si–O": 1}, "made": {"Mg–O": 4}}, "neighbours_Å": "O 1.86, O 2.12, O 2.15, O 2.17, O 2.28", "guest's_Bader_charge_e": 2.08, "cell's_moment_μB": 0, "highest_filled_level": {"over_the_film's_valence_edge_eV": 1.56, "share_on_the_guest": 0.01}, "atoms_within_3.6_Å_of_the_guest_xyz": "O -1.49 0.73 0.83; O 1.85 1.00 -0.28; O 0.84 -1.95 0.35; O -0.92 0.03 -1.97; O 0.91 0.04 2.09; Mg 0.30 -1.85 2.32; O 0.28 2.93 0.57; Si 1.82 2.46 0.50; O -1.70 -2.01 1.82; Mg -2.88 -0.47 1.51; Mg -1.15 2.43 2.06; Mg 3.22 0.04 -1.35; Si 1.85 -2.94 -0.41; Mg 2.97 0.32 1.85; Si -2.18 0.89 -2.66"}, "cell 2": {"from_its_crystal_eV": -2.15, "charge_correction_in_that_eV": 0.34, "film's_bonds_changed": {"broken": {"Mg–O": 4, "Si–O": 2}, "made": {"Mg–O": 1}}, "neighbours_Å": "O 1.92, O 2.02, O 2.05, O 2.12, O 2.73", "guest's_Bader_charge_e": 2.11, "cell's_moment_μB": 0, "highest_filled_level": {"over_the_film's_valence_edge_eV": 0.44, "share_on_the_guest": 0.02}, "lowest_empty_level": {"over_the_film's_valence_edge_eV": 3.78, "share_on_the_guest": 0.39}, "atoms_within_3.6_Å_of_the_guest_xyz": "O -1.05 -0.67 1.47; O -0.96 1.37 -1.13; O -0.48 -1.53 -1.28; O 0.46 1.62 1.28; O 2.61 0.62 0.49; Si 1.98 1.40 1.82; Mg -0.27 3.07 -0.20; O 2.01 -2.12 -0.99; Si 0.57 -2.72 -1.56; Mg -1.70 1.00 2.52; Si -2.28 1.51 -2.16; O -1.87 2.65 1.36; Mg -2.92 -1.31 1.51; Mg -1.72 -1.39 -2.81; Mg -0.44 -2.06 2.89"}}}, "+2": {"mean_from_its_crystal_eV": {"r²SCAN": -2.32, "r²SCAN+rVV10": -2.58, "PBEsol": -2.26}, "mean_from_the_free_atom_eV": {"r²SCAN": -6.33, "r²SCAN+rVV10": -6.78, "PBEsol": -6.79, "HSE06": -6.38, "DD-PBE0": -6.82}, "r²SCAN_lowest_sites": {"cell 1": {"from_its_crystal_eV": -2.03, "charge_correction_in_that_eV": 1.07, "film's_bonds_changed": {"broken": {"Mg–O": 1}, "made": {"Mg–O": 2}}, "neighbours_Å": "O 2.18, O 2.19, O 2.27, O 2.36, O 2.39, O 2.78", "guest's_Bader_charge_e": 1.73, "cell's_moment_μB": 1.0, "guest's_Hirshfeld_moment_μB": 0.63, "highest_filled_level": {"over_the_film's_valence_edge_eV": 3.05, "share_on_the_guest": 0.6}, "atoms_within_3.6_Å_of_the_guest_xyz": "O 2.00 0.82 -0.26; O 0.88 -2.01 0.01; O -1.13 0.58 1.87; O -1.23 -0.21 -2.00; O 1.20 -0.27 2.05; O 0.33 2.73 0.45; Mg 0.40 -2.15 1.89; Si 0.08 0.39 3.01; Si 1.91 2.33 0.42; O -1.64 -2.13 1.45; Mg -2.85 -0.68 1.85; Mg -1.00 2.71 2.08; Mg 3.13 0.23 1.71; Mg -1.10 3.30 -0.85; Mg 3.30 -0.09 -1.43"}, "cell 2": {"from_its_crystal_eV": -2.61, "charge_correction_in_that_eV": 0.79, "film's_bonds_changed": {"broken": {"Mg–O": 12}, "made": {"Mg–O": 11}}, "neighbours_Å": "O 2.02, O 2.24, O 2.36, O 2.37, O 2.43", "guest's_Bader_charge_e": 1.73, "cell's_moment_μB": 1.0, "guest's_Hirshfeld_moment_μB": 0.66, "highest_filled_level": {"over_the_film's_valence_edge_eV": 2.89, "share_on_the_guest": 0.64}, "atoms_within_3.6_Å_of_the_guest_xyz": "O -0.42 -1.59 -1.18; O -0.31 -1.25 1.83; O -0.85 1.75 1.32; O 2.11 -0.80 0.70; O -1.29 1.25 -1.64; O 1.93 2.36 0.37; Mg -3.08 0.37 -1.03; Si 0.42 -2.68 -2.04; O -3.14 -1.31 -0.04; Mg -1.73 2.91 -0.42; Si -1.96 1.40 2.50; Mg 3.26 0.90 0.80; Si 2.21 -2.07 1.70; Si -1.22 -2.56 2.10; Mg 0.77 2.88 1.94; Mg 0.40 -0.23 3.53"}}}, "+3": {"mean_from_its_crystal_eV": {"r²SCAN+rVV10": -3.68, "PBEsol": -3.44}, "mean_from_the_free_atom_eV": {"r²SCAN": -7.42, "r²SCAN+rVV10": -7.87, "PBEsol": -7.98, "HSE06": -7.88, "DD-PBE0": -8.59}, "r²SCAN_lowest_sites": {"cell 1": {"from_its_crystal_eV": -3.38, "charge_correction_in_that_eV": 1.92, "film's_bonds_changed": {"broken": {"Mg–O": 8}, "made": {"Mg–O": 6}}, "neighbours_Å": "O 2.06, O 2.06, O 2.08, O 2.16, O 2.17, O 2.19", "guest's_Bader_charge_e": 2.11, "cell's_moment_μB": 0, "atoms_within_3.6_Å_of_the_guest_xyz": "O 1.12 -0.56 1.64; O 0.19 0.61 -1.96; O 0.81 1.85 0.47; O 1.41 -1.32 -0.97; O -2.15 0.02 -0.27; O -0.96 -1.82 0.75; Si 1.24 -0.54 -2.37; Si -2.41 -1.55 -0.01; Si -0.43 2.58 1.23; O -0.90 1.58 2.41; O -1.52 2.75 -0.04; Mg -0.61 2.39 -1.96; Mg 2.13 -2.25 0.64; Mg -0.43 -0.45 3.13; Si 2.52 0.09 2.20; O -2.16 -2.35 -1.43; Si -0.58 -3.20 1.55"}, "cell 2": {"charge_correction_in_that_eV": 2.0, "film's_bonds_changed": {"broken": {"Mg–O": 19, "Si–O": 1}, "made": {"Mg–O": 15, "Si–O": 1}}, "neighbours_Å": "O 2.08, O 2.08, O 2.13, O 2.15, O 2.19, O 2.26, O 2.83", "guest's_Bader_charge_e": 2.14, "cell's_moment_μB": 0, "atoms_within_3.6_Å_of_the_guest_xyz": "O 1.03 1.63 -0.78; O -0.09 -0.97 -1.84; O 1.76 -0.95 0.74; O -0.49 -1.98 0.69; O 0.49 1.19 1.76; O -1.57 1.61 0.21; Si 1.03 -2.29 1.27; O -1.71 0.02 2.26; Mg -0.04 2.95 0.39; Si -2.67 0.86 1.13; Mg 2.48 0.62 1.78; Si 0.47 -0.14 -3.12; Si -0.49 0.90 3.01; Mg 0.15 -2.95 -1.36; O -3.35 -0.23 0.15; Si 2.07 1.77 -2.01; O 2.05 0.31 -2.77; Mg -1.72 -2.09 2.33"}}}}, "doubts": ["Some of these results are doubtful; see the notes after them."], "notes_on_the_results": {"doubts": ["At charge +2 in cell 2, a site that was lower only by the film's own settling was passed over.", "At charge +3 in cell 2, the film ends 0.68 eV lower in r²SCAN once the guest is taken out again, and that gain isn't counted."]}, "run_times": ["the guest's starting places, by geometry alone, 2 runs: 11 to 15 s each on 4 vCPUs (AMD EPYC 9755).", "relaxations with a learned potential, and not DFT, 16 runs (111 atoms): 5 to 40 s each on one shared H100.", "relaxations at each charge, in r²SCAN at the searches' cutoff, in our DFT code, 2 runs (111 atoms): 128 to 130 s each on one H100.", "relaxations at each charge, in r²SCAN at the searches' cutoff, in our DFT code, 10 runs (111 atoms): 88 to 423 s each on 4 vCPUs (AMD EPYC 9755).", "relaxations of the film with the guest taken out, in r²SCAN at the searches' cutoff, in our DFT code, 6 runs (110 atoms): 213 to 725 s each on 4 vCPUs (AMD EPYC 9755).", "single points in r²SCAN, with the search for lower states, in our DFT code, 6 runs (110 atoms): 92 to 263 s each on 8 vCPUs (AMD EPYC 9755).", "single points in r²SCAN, then r²SCAN+rVV10, then PBEsol, with the search for lower states, in our DFT code, 10 runs (110 to 111 atoms): 44 to 285 s each on 8 vCPUs (AMD EPYC, AMD EPYC 9755).", "single points in HSE06, then DD-PBE0, with the search for lower states, in our DFT code, 2 runs (110 atoms): 12 s each on one H200.", "single points in HSE06, then DD-PBE0, with the search for lower states, in our DFT code, 8 runs (111 atoms): 14 to 40 s each on one H100.", "the free atom in r²SCAN, in our DFT code (1 atoms): 70 s on 8 vCPUs (AMD EPYC).", "the free atom in r²SCAN+rVV10, in our DFT code (1 atoms): 98 s on 8 vCPUs (AMD EPYC).", "the free atom in PBEsol, in our DFT code (1 atoms): 54 s on 8 vCPUs (AMD EPYC).", "the free atom in HSE06, in our DFT code (1 atoms): 101 s on 8 vCPUs (AMD EPYC).", "the free atom in DD-PBE0, in our DFT code (1 atoms): 208 s on 8 vCPUs (AMD EPYC 9755).", "the guest's own crystal, relaxed in r²SCAN, in our DFT code (2 atoms): 36 s on 8 vCPUs (AMD EPYC).", "the guest's own crystal, relaxed in r²SCAN+rVV10, in our DFT code (2 atoms): 35 s on 8 vCPUs (AMD EPYC).", "the guest's own crystal, relaxed in PBEsol, in our DFT code (2 atoms): 18 s on 8 vCPUs (AMD EPYC)."]}